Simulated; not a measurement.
{"formula": "NH4PO2F2", "space_group": "Pnma", "property": "band gap under pressure", "method": {"name": "r²SCAN+rVV10, from cells of slightly less and more volume with the shape and atoms relaxed, at 0 K", "program": "dft", "known_error": "In our tests of r²SCAN on nine mostly stiff crystals without moments, the gap's dE/d ln V was on average 1.0 eV from the measured one and its dE/dP 7 meV per GPa, though a soft crystal's error per GPa can be many times that."}, "notes": ["Its molecules, chains or layers are only weakly bound to one another, so the modulus, and any slope per GPa, is rough.", "The remaining notes are on the crystal's structure and ground state.", "In a crystal of molecules, the gap in r²SCAN+rVV10 was typically 35 to 45% narrower than by G₀W₀ in our tests."], "caution": "Some of these results are doubtful; see the notes after them.", "structure": {"cell": {"a": 7.666, "b": 6.474, "c": 7.73}, "sites": [["N", "4c", 0.1152, 0.25, 0.1404], ["H", "4c", 0.1384, 0.25, 0.0103], ["H", "4c", 0.2311, 0.25, 0.2046], ["H", "8d", 0.0431, 0.1205, 0.1734], ["P", "4c", 0.1228, 0.25, 0.6718], ["O", "8d", 0.1219, 0.052, 0.7673], ["F", "4c", 0.2807, 0.25, 0.5434], ["F", "4c", 0.4734, 0.25, 0.9661]], "relaxed_in": "r²SCAN+rVV10", "starting_structure": "a measured one from the Crystallography Open Database"}, "values": {"gap_slope_with_pressure_meV_per_GPa": 107, "gap_slope_with_log_volume_eV": -2.21, "least_direct_gap_slope_with_log_volume_eV": -2.56, "hydrostatic_bulk_modulus_GPa": 20.7}, "ground_state": {"method": "r²SCAN+rVV10", "program": "dft", "energy_above_hull_meV_per_atom": 0, "band_gap_eV": 6.1, "magnetic_order": "none"}, "notes_on_the_results": {"notes": ["With 2% less and more volume (steps of 0.02 in ln V), and the shape and atoms relaxed, the pressure changes by +0.45 and −0.38 GPa, which is a bulk modulus of 20.7 GPa. Each 1% of volume changes a by 0.44%, b by −0.03% and c by 0.59%.", "The r²SCAN+rVV10 gap changes by +45 meV when squeezed and by −43 meV when stretched, so dE/d ln V is −2.21 eV and dE/dP is 106.8 meV per GPa.", "The least direct gap changes by +53 meV when squeezed and by −50 meV when stretched, so its dE/d ln V is −2.56 eV and its dE/dP is 123.9 meV per GPa.", "A small strain leads to a lower energy, so the structure may be unstable, and these results are for it with its symmetry kept.", "The remaining notes are on the crystal's structure and ground state.", "Its volume ends 7% smaller than in the measured structure from which it began. The calculation leaves out thermal and zero-point expansion."]}, "run_times": {"this_property": ["r²SCAN+rVV10 relaxation in a fixed cell, 8 runs (40 atoms, 96 k-points): from 9 s to 40 s (both of those: 4 steps) on 16 vCPUs, summing to 3.2 min.", "r²SCAN+rVV10 single point with band energies, 3 runs (40 atoms, 36 k-points): from 5 s (bands at 30 k-points) to 20 s (bands at 46 k-points) on 16 vCPUs, summing to 42 s.", "Together these used 63 vCPU-minutes."]}}